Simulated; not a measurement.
{"formula": "Th2O(PO4)2", "space_group": "Cmce", "property": "point defect", "of": {"defect": "Co on Th's site"}, "method": {"name": "r²SCAN supercell at one k-point, searched from several starting structures in PBEsol, corrected for its size, and set against HSE06's band edges", "program": "VASP 6.6.1, with our DFT code for the band edges and the permittivity, and pydefect 0.10.1 for the correction", "known_error": "Twenty-nine levels of Ti to Cu, nearly all in tetrahedral semiconductors, were 0.2 eV from measured ones on average, but both in gaps of over 3.5 eV were 0.8 too high; formation energies were 0.5 eV off for Schottky and Frenkel pairs, nearly all in halides, and a like calculation of neutral oxygen vacancies was 0.8 eV off."}, "notes": ["Charges from +3 to −3 were calculated, in a supercell of 104 atoms whose images lie 11.7 Å apart. There, at one mean-value k-point, away from Γ, VASP relaxed 42 defect structures with PBEsol, and then, with r²SCAN, the best at each charge that the defect held. A relaxation stops, often at its first step in the second functional, once it is predicted to gain under 4 meV more in the first or 8 meV in the second, and that gain is counted. One that runs out of steps may have up to 50 meV left. The size correction (after Kumagai and Oba) uses a static permittivity of 8.7 to 9.6 by axis.", "The band edges are HSE06's, by our DFT code, 7.0 eV apart. Aligned by the mean electrostatic potential, HSE06's valence-band top lies 0.79 eV below r²SCAN's, and its conduction-band bottom 0.38 eV above r²SCAN's, whose gap is 5.78 eV with the supercell's settings. These values leave out spin–orbit coupling, which narrows the ground state's gap by 0.10 eV. Unless it is said below, a deep level stays put while those edges move, so its depth changes by that edge's shift.", "Only the nearest neighbours are listed, so longer bonds may be left out.", "The remaining notes are on the crystal's structure and ground state.", "The gap in r²SCAN is typically 20 to 30% too narrow, by our tests."], "caution": "Some of these results are doubtful; see the notes after them.", "values": {"stable_charges": null, "transition_levels": null, "formation_energy_with_fermi_level_at_valence_band_top_eV": null, "formation_energy_with_fermi_level_in_mid_gap_eV": null}, "structure": {"cell": {"a": 7.219, "b": 9.266, "c": 12.915}, "sites": [["Th", "8f", 0, 0.2072, 0.0725], ["P", "8f", 0, 0.1104, 0.3595], ["O", "4a", 0, 0, 0], ["O", "8f", 0, 0.0519, 0.6236], ["O", "8f", 0, 0.1462, 0.2448], ["O", "16g", 0.167, 0.1822, 0.416]], "relaxed_in": "r²SCAN", "starting_structure": "a calculated one from the Materials Project"}, "ground_state": {"method": "r²SCAN", "program": "our DFT code", "energy_above_hull_meV_per_atom": 9, "magnetic_order": "none"}, "notes_on_the_results": {"notes": ["The defect's levels aren't settled, since at a charge of −3 a run didn't finish or didn't settle.", "The study goes on without counting those runs of the defect, so none of the numbers below is settled. That leaves no calculated state at a charge of −3, though one there may be stable. It may lie far lower, so any formation energy below may be far too high, and any charge beyond those that were calculated is a guess. As the Fermi level rises through the gap, the defect's charge goes from +3 to +2, then 0, then −1, then −2. (+3/+2) lies 0.09 eV above the valence-band top and 6.86 eV below the conduction-band bottom. (+2/0) lies 0.74 eV above the valence-band top and 6.21 eV below the conduction-band bottom. It takes more than one electron at once (negative U), and there the charge +1 lies 0.79 eV higher. (0/−1) lies 1.47 eV above the valence-band top and 5.48 eV below the conduction-band bottom. (−1/−2) lies 3.35 eV above the valence-band top and 3.60 eV below the conduction-band bottom.", "At a charge of −1, with four unpaired electrons and 79% of the atoms' spin on one Co, it has 4 O at 1.75 to 2.05 Å, where Th had 7 O at 2.14 to 2.57 Å (of which 3 O are now 2.79 to 3.24 Å away), and lies 0.4 Å off the site. At a charge of −2, with three unpaired electrons and 93% of the atoms' spin on one Co, it has 4 O at 1.93 to 2.18 Å, where Th had 7 O at 2.14 to 2.57 Å (of which 3 O are now 2.78 to 3.24 Å away), and lies 0.4 Å off the site. At a charge of 0, with five unpaired electrons and 66% of the atoms' spin on one Co, it has 4 O at 1.74 to 1.96 Å, where Th had 7 O at 2.14 to 2.57 Å (of which 3 O are now 2.81 to 3.32 Å away), and lies 0.5 Å off the site. At a charge of +2, with one unpaired electron and 84% of the atoms' spin on two O, it has 6 O at 1.87 to 2.04 Å, where Th had 7 O at 2.14 to 2.57 Å (of which 1 O is now 3.20 Å away), and lies 0.8 Å off the site, and one O atom has moved 1.9 Å towards the defect's site, and two O have formed a bond of 1.32 Å. At a charge of +3, it has 6 O at 1.85 to 1.95 Å, where Th had 7 O at 2.14 to 2.57 Å (of which 1 O is now 3.12 Å away), and lies 0.8 Å off the site, and one O atom has moved 1.9 Å towards the defect's site, and two O have formed a bond of 1.31 Å.", "Formation energy, not settled: 1.65 eV with the Fermi level in mid-gap (2.21 eV at the valence-band top and −5.30 eV at the conduction-band bottom), under the conditions of growth that favour the defect most, with chemical potentials, counted from the elements at 0 K, of −1.72 eV for Co and −10.38 eV for Th, in equilibrium with O₂ gas at 1000 K and 1 bar, solid ThO₂ from the Materials Project and solid Co₃O₄ from the Materials Project. Where the energy is below zero, the defect would form until it had moved the Fermi level. These energies put the crystal 9 meV per atom above its competing phases of other formulas, which is within the functional's error, so it is taken as level with them, which narrows the chemical potentials' range or fixes them.", "At a charge of −1 the defect can capture an electron from the conduction-band bottom, which frees 3.60 eV. Its luminescence isn't settled, since its levels aren't, so these numbers are only for information. The atoms then move, by 2.3 amu^½ Å in mass-weighted distance, and give 1.45 eV to phonons, so the emission peaks at 2.14 eV. Of that relaxation, 0.39 eV is the correction for the cell's size, mostly for the ions' polarisation beyond it. The motion and its forces are only those within the cell. By the forces that set off that motion, the phonons' mean energy is 81 meV, and so the Huang–Rhys factor is 18. That makes the band 0.81 eV wide at half its height in the cold, and 0.84 eV at 300 K. The two states' parabolas cross 0.79 eV up, which is the classical barrier to capture without light. Any error in HSE06's gap passes into these energies.", "At a charge of +3 and −3 at least one starting structure didn't settle, or rearranged the whole cell, and is left out. Where Co has a partly filled d or f shell, its levels are less sure, since r²SCAN misplaces such a shell. Much of the conduction-band bottom lies on Th, whose 5f levels r²SCAN misplaces, so the defect's levels are less sure than usual. That near the valence-band top, and at so high a charge, (+3/+2) may not lie in the gap at all, given the error of the correction for the cell's size."]}, "run_times": {"this_property": ["Our DFT code, r²SCAN single point (26 atoms, 24 k-points): 16 s on 4 vCPUs (Intel Xeon).", "Our DFT code, HSE06 single point (26 atoms, 16 k-points): 49 s on 16 vCPUs (AMD EPYC).", "Our DFT code, r²SCAN single point with band energies (26 atoms, 75 k-points, bands at 4 k-points): 6 s on 16 vCPUs (AMD EPYC).", "Our DFT code, r²SCAN DFPT Γ-point phonons, permittivity and Born charges with their ground state (26 atoms, 24 k-points, further k-points of its own for the field's response): 84 s on 16 vCPUs (Intel Xeon).", "pydefect, finite-size charge corrections, 39 runs: 2 to 4 s each on 4 vCPUs, summing to 92 s.", "Its runs, timed or not, include those on the perfect crystal, and any on an element, but not those behind its hull of competing phases."]}}